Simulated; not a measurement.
{"formula": "CuAlTe1.792S0.208", "space_group": "I-42d", "property": "random alloy", "of": {"alloy": "CuAl(Te1-xSx)2", "x": 0.104}, "method": {"name": "r²SCAN+rVV10 on a special quasirandom cell of 96 atoms, at 0 K and without the entropy of mixing; the gap is HSE06's without spin–orbit coupling, self-consistent on one k-point, plus what a dense mesh adds in the end members, and with degenerate band edges averaged", "program": "The DFT code, and icet 4.0 for the arrangement", "known_error": "In our tests on 14 alloys of tetrahedral semiconductors, the gap (with spin–orbit coupling, where that was calculated) was on average 0.2 eV narrower than the measured one (mostly at low temperature); and outside the nitrides the bowing was on average 0.1 eV off, and usually too small."}, "notes": ["A point with no name holds a band edge of an end member, and in the alloy may lie on a valley's slope.", "The distances are means over each shared site's 4 nearest atoms.", "The formation energy is relative to fcc Cu, fcc Al, trigonal Te and orthorhombic S₈.", "Coordinates of k are in the reciprocal axes of the conventional cell."], "structure": {"cell": {"a": 5.936, "c": 11.792}, "sites": [["Cu", "4a", 0, 0, 0], ["Al", "4b", 0, 0, 0.5], [{"Te": 0.896, "S": 0.104}, "8d", 0.2425, 0.25, 0.125]], "relaxed_in": "r²SCAN+rVV10", "starting_structure": "one between the relaxed CuAlTe2 and CuAlS2, both begun in the structure of CuAlTe2, which is a calculated one from the Materials Project"}, "values": {"band_gap_eV": 2.09, "band_gap_with_spin_orbit_eV": 1.97, "gap_type": "direct", "valence_top_at": "Γ", "conduction_bottom_at": "Γ", "gaps_to_the_conduction_edge_at_other_points_eV": {"near k = (0.06, 0, 1)": 2.27, "zone-boundary point k = (0.5, 0.5, 0)": 2.39}, "bowing_at_this_x_eV": 2.87, "bowing_with_spin_orbit_eV": 2.72, "end_members_gaps_in_this_structure_eV": {"CuAlTe2": 2.27, "CuAlS2": 3.14}, "mixing_energy_meV_per_atom": 19.2, "interaction_parameter_eV_per_shared_site": 0.412, "formation_energy_eV_per_atom": -0.438, "density_g_per_cm3": 5.21, "volume_Å3_per_atom": 25.97, "volume_above_vegards_law_percent": -0.1, "mean_nearest_neighbour_distances_Å": {"Cu–Te": 2.57, "Cu–S": 2.32, "Al–Te": 2.62, "Al–S": 2.33}}, "ground_state": {"method": "r²SCAN+rVV10", "program": "dft", "energy_above_hull_meV_per_atom": 19}, "notes_on_the_results": {"notes": ["The gap with spin–orbit coupling is HSE06's, less the 0.12 eV that the coupling takes from r²SCAN+rVV10's gap in this cell.", "The structure is the supercell's average, in CuAlTe2's symmetry, and the atoms lie up to 0.38 Å from its sites. A learned potential took the relaxation's first steps, and DFT finished it."]}, "run_times": {"this_property": ["r²SCAN+rVV10 single point, 4 runs (8 atoms): from 4 s (32 k-points) to 13 s (96 k-points) on 4 vCPUs (AMD EPYC), summing to 31 s.", "r²SCAN+rVV10 relaxation (8 atoms, 75 k-points, 5 steps): 21 s on 4 vCPUs (AMD EPYC).", "r²SCAN+rVV10 single point with band energies, 3 runs (8 atoms): from 8 s (75 k-points, bands at 30 k-points) to 10 s (75 k-points, bands at 49 k-points) on 4 vCPUs (AMD EPYC), summing to 26 s.", "r²SCAN+rVV10+SOC single point with band energies, 2 runs (8 atoms): 22 s (12 k-points, bands at 3 k-points) and 31 s (32 k-points, bands at 9 k-points) on 4 vCPUs (AMD EPYC).", "r²SCAN+rVV10+SOC single point with band energies (8 atoms, 32 k-points, with a search for the band edges over many further k-points): 13 s on 16 vCPUs (AMD EPYC).", "The learned potential PET-MAD, first guess at the structure, which DFT may not use (8 atoms): 13 s on 4 vCPUs (AMD EPYC).", "r²SCAN+rVV10 single point, 3 runs (8 atoms): from 9 s (75 k-points, spin-polarised) to 9 s (96 k-points) on 4 vCPUs (AMD EPYC), summing to 27 s.", "r²SCAN+rVV10 relaxation (8 atoms, 75 k-points, 5 steps): 11 s on 4 vCPUs (AMD EPYC).", "r²SCAN+rVV10 relaxation (96 atoms, 2×2×2 k-mesh, 5 steps): 2.8 min on 16 vCPUs (AMD EPYC).", "r²SCAN+rVV10 single point with band energies, 3 runs (8 atoms): from 7 s (75 k-points, bands at 11 k-points) to 12 s (75 k-points, bands at 61 k-points) on 4 vCPUs (AMD EPYC), summing to 26 s.", "r²SCAN+rVV10 single point with band energies (96 atoms, 1 k-point, bands at 7 k-points): 76 s on 16 vCPUs (AMD EPYC).", "The learned potential PET-MAD, relaxations of the shaken end members, with the choice of their supercell (96 atoms): 69 s on 4 vCPUs (AMD EPYC).", "HSE06 single point with band energies, 2 runs (8 atoms, bands at 3 k-points): 37 s (12 k-points) and 43 s (75 k-points) on 16 vCPUs (AMD EPYC).", "HSE06 single point with band energies, 2 runs (8 atoms, bands at 3 k-points): 11 s (12 k-points) and 13 s (75 k-points) on 16 vCPUs (AMD EPYC).", "icet and the learned potential PET-MAD, search for a special quasirandom structure, and its relaxation to start DFT from (96 atoms): 65 s on 4 vCPUs (AMD EPYC).", "r²SCAN+rVV10+SOC single point with band energies (8 atoms, 12 k-points, bands at 3 k-points): 13 s on 4 vCPUs (AMD EPYC).", "r²SCAN+rVV10+SOC single point with band energies (96 atoms, 1 k-point, bands at 1 k-point): 98 s on 16 vCPUs (AMD EPYC).", "HSE06 single point with unfolded bands (96 atoms, 1 k-point, bands at 3 k-points): 32 min on 32 vCPUs (AMD EPYC).", "Together these used 19 vCPU-hours.", "Of these, the runs added for a random alloy's supercell (methods run: r²SCAN+rVV10, a learned potential, HSE06, r²SCAN+rVV10+SOC) used 19 vCPU-hours.", "A calculation may also rest on runs that weren't added for it.", "Its runs, timed or not, include those on its pure end members."]}}